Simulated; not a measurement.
{"formula": "La3Pd2Sn7", "space_group": "Cmmm", "property": "relaxed structure and formation energy", "method": {"name": "r²SCAN", "program": "dft", "known_error": "On alloys and other crystals with few anions or none in our tests, it missed measured formation enthalpies by 0.05 eV per atom and volumes by 1.5% on average. Its competing phases and elements may have used any of our builds. Put on one zero, their energies agreed within 0.13 meV per atom in nine of ten, but about one magnetic run in fifty ended in another state."}, "notes": ["A learned potential took the relaxation's first steps, and DFT finished it. No distortion of lower symmetry was looked for, except any that an order of spins or orbitals brings, so the crystal may be unstable against one.", "The values with spin–orbit coupling rest on a further run, with no atom moved. All the others leave it out.", "The hull is built from a list of measured and predicted phases of these elements, in the same method. Most of those were relaxed by a learned potential and then loosely by DFT, which in a few left the potential's cell as it was.", "In our tests the cohesive energies of 22 transition metals missed by 0.4 eV per atom on average, and a compound carries its elements' errors in proportion.", "The states at the Fermi level are averaged over about 0.1 eV.", "A label such as La1 counts that element's sites, in the structure's order.", "The formation energy is relative to double hcp La, fcc Pd (ferromagnetic in r²SCAN, unlike the real metal; the moments lower that metal by about 10 meV per Pd atom) and grey Sn.", "Our list of phases has no other structure of this formula, so none was compared.", "r²SCAN puts grey tin, the reference for Sn, about 0.1 eV per atom too far below white tin, the metal (against the real difference in Mehl et al., arXiv:2010.07168). So a metal's formation energy can be about 0.1 eV too high for each Sn atom, as our fit to measured intermetallics also finds, with a wide scatter. That changes its energy above the hull only where elemental Sn is a competing phase."], "structure": {"cell": {"a": 4.698, "b": 28.42, "c": 4.694}, "sites": [["La", "2a", 0, 0, 0], ["La", "4j", 0, 0.3171, 0.5], ["Pd", "4i", 0, 0.1298, 0], ["Sn", "2c", 0.5, 0, 0.5], ["Sn", "4i", 0, 0.2214, 0], ["Sn", "4i", 0, 0.4136, 0], ["Sn", "4j", 0, 0.086, 0.5]], "relaxed_in": "r²SCAN", "before_relaxation": {"source": "a calculated one from the Alexandria database", "space_group": "Cmmm", "cell": {"a": 4.733, "b": 28.529, "c": 4.684}, "sites": [["La", "2a", 0, 0, 0], ["La", "4j", 0, 0.3165, 0.5], ["Pd", "4i", 0, 0.13, 0], ["Sn", "2c", 0.5, 0, 0.5], ["Sn", "4i", 0, 0.2216, 0], ["Sn", "4i", 0, 0.4137, 0], ["Sn", "4j", 0, 0.0857, 0.5]]}}, "values": {"formation_energy_eV_per_atom": -0.759, "energy_above_hull_meV_per_atom": 10, "cohesive_energy_eV_per_atom": 4.33, "band_gap_eV": 0.0, "states_at_fermi_level_per_eV_per_atom": 0.33, "unenhanced_sommerfeld_coefficient_mJ_per_K2_per_mol_of_atoms": 0.79, "density_g_per_cm3": 7.74, "volume_Å3_per_atom": 26.11, "magnetic_order": "none", "formation_energy_with_spin_orbit_eV_per_atom": -0.758, "band_gap_with_spin_orbit_eV": 0.0, "states_at_fermi_level_with_spin_orbit_per_eV_per_atom": 0.34, "dimensions_of_bonding": 3, "is_polar": false, "nearest_neighbours_Å": {"Pd–Sn": 2.6, "La–Sn": 3.32}, "neighbours": {"La1": "12 Sn (4 at 3.32, 4 at 3.39 and 4 at 3.40 Å)", "La2": "10 Sn at 3.50 to 3.62 Å and 4 Pd at 3.65 Å", "Pd": "5 Sn (1 at 2.60, 2 at 2.65 and 2 at 2.66 Å) and 5 La (4 at 3.65 and 1 at 3.69 Å)", "Sn1": "4 La at 3.32 Å and 8 Sn (4 at 3.39 and 4 at 3.40 Å) [cuboctahedron]", "Sn2": "1 Pd at 2.60 Å, 2 Sn at 2.86 Å and 6 La (4 at 3.50 and 2 at 3.59 Å)", "Sn3 and Sn4": "2 Pd at 2.65 to 2.66 Å (124 to 125° apart), 6 Sn at 3.32 to 3.40 Å and 4 La at 3.39 to 3.62 Å [distorted cuboctahedron]"}, "lowest_mixture_of_other_formulas": [{"formula": "La2PdSn6", "space_group": "Cmce", "share_of_atoms": 0.375, "formation_energy_eV_per_atom": -0.668, "structure_is_by_analogy": true}, {"formula": "LaPdSn2", "space_group": "Cmcm", "share_of_atoms": 0.333, "formation_energy_eV_per_atom": -0.85, "structure_is_from": "the Materials Project"}, {"formula": "La2PdSn4", "space_group": "Pnma", "share_of_atoms": 0.292, "formation_energy_eV_per_atom": -0.807, "structure_is_by_analogy": true}], "energy_above_that_mixture_meV_per_atom": 10}, "notes_on_the_results": {"notes": ["The relaxed crystal is itself among the listed phases, one built by analogy with a form of La₃Ni₂Sn₇.", "No lower state came from starting with parallel or opposed spins."]}, "run_times": {"relaxation_and_ground_state": ["The learned potential PET-MAD, first guess at the structure, which DFT may not use (12 atoms): 16 s on 4 vCPUs (AMD EPYC).", "r²SCAN single point, 10 runs (12 atoms): from 11 s (112 k-points, light settings) to 32 s (112 k-points, spin-polarised, light settings) on 4 vCPUs (AMD EPYC), summing to 3.0 min.", "r²SCAN single point, 4 runs: from 11 s (12 atoms, 288 k-points) to 51 s (24 atoms, 98 k-points, spin-polarised, light settings) on 16 vCPUs (AMD EPYC), summing to 2.2 min.", "r²SCAN relaxation (12 atoms, 120 k-points, 5 steps): 14 s on 16 vCPUs (AMD EPYC).", "r²SCAN single point with band energies (12 atoms, 144 k-points, bands at 150 k-points): 23 s on 16 vCPUs (AMD EPYC).", "r²SCAN single point with density of states (12 atoms, 54 k-points, 432-point k-mesh for the density of states): 19 s on 16 vCPUs (AMD EPYC).", "r²SCAN+SOC single point with density of states (12 atoms, 54 k-points, 432-point k-mesh for the density of states): 40 s on 16 vCPUs (AMD EPYC).", "Together these used 74 vCPU-minutes."]}}